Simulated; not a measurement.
{"formula": "Fe2Ni9Ir", "space_group": "P4/mmm", "property": "magnetocrystalline anisotropy and orbital moments", "method": {"name": "r²SCAN with spin–orbit coupling, in the projected form, by second variation, summed by tetrahedra", "program": "dft", "known_error": "On 20 ferromagnetic metals in our tests, given their measured structures and orders, it had the measured easy direction for 16 and the anisotropy constant within a factor of two for 10, but another order can reverse its sign. r²SCAN has no unique form for spins that can tilt. On 60 random magnets with small cells, in the DFT code but with smearing, older PAW data and coarser k-meshes, the spin–orbit part in its multicollinear form, which we trust less, differed from the projected form's by a median of 21%, and had the other sign for 6. In the projected form, second variation came within 10% of self-consistent runs for 56 of the 58 of those that had both."}, "notes": ["With so heavy an element, second variation can be a third off a self-consistent result.", "The anisotropy is for 0 K, and includes the dipolar energy. We haven't tested the orbital moments against measurements.", "An element's sites are numbered as they come in the structure.", "The remaining notes are on the crystal's structure and ground state.", "r²SCAN puts the magnetic metals Cr, Fe and Co too low in energy beside many of their compounds, so one that has been made can seem unstable, most of all where that element is among its competing phases.", "The magnetic orders were compared without spin–orbit coupling, which is strong on Ir, and can change which is lowest.", "r²SCAN can give a metal moments that are too large, or that the real one lacks, and can choose the wrong order."], "structure": {"cell": {"a": 3.542, "c": 10.651}, "sites": [["Fe", "2g", 0, 0, 0.337], ["Ni", "1c", 0.5, 0.5, 0], ["Ni", "2e", 0, 0.5, 0.5], ["Ni", "2h", 0.5, 0.5, 0.3357], ["Ni", "4i", 0, 0.5, 0.1725], ["Ir", "1a", 0, 0, 0]], "relaxed_in": "r²SCAN", "starting_structure": "a calculated one from the Alexandria database"}, "values": {"anisotropy_constant_MJ_per_m3": -5.25, "anisotropy_energy_meV_per_magnetic_atom": -0.4, "easy_plane_at_right_angles_to": "c", "direction_is_clear_of_the_k_point_error": true, "field_that_turns_it_out_of_the_plane_T": 11, "spin_magnetisation_T": 1.23, "orbital_moments_μB": {"spins along c": {"Fe": 0.05, "Ni1": 0.046, "Ni2": 0.046, "Ni3": 0.045, "Ni4": 0.051, "Ir": 0.19}, "spins along [110]": {"Fe": 0.055, "Ni1": 0.064, "Ni2": 0.044, "Ni3": 0.052, "Ni4": 0.041, "Ir": 0.229}}}, "ground_state": {"method": "r²SCAN", "program": "dft", "energy_above_hull_meV_per_atom": 26, "magnetic_order": "ferromagnetic"}, "notes_on_the_results": {"notes": ["Spin–orbit coupling is added to the collinear state by second variation. In r²SCAN the spin moments within atomic spheres are Fe 3.19, Ni1 0.84, Ni2 0.82, Ni3 0.86, Ni4 0.86, Ir 0.80 μB. The magnetic atoms are taken to be those of Fe, Ni1, Ni2, Ni3 and Ni4.", "The spins lie in the plane at right angles to c. Along c they cost 0.398 meV per magnetic atom more, so K = −5.25 MJ/m³, to within about 0.55 from the k-points and how they are summed.", "In meV per magnetic atom, the energy along [110] less that along c is made of −0.311 from spin–orbit coupling in second variation with smearing, −0.084 from removing the smearing and −0.003 from the dipolar fields between the atoms (without a sample's shape). Half the change in each element's spin–orbit energy is Fe −0.018, Ni +0.014, Ir −0.172. That splits what two elements cause together equally between them, and would add up to the first part if second order were exact. Here the shares add up to −0.177, which is far from it, so they are at best a rough guide to which element causes the anisotropy.", "Orbital moments are means over a site's atoms, projected on orthogonalised (Löwdin) atomic orbitals, in second variation, and positive where parallel to the atom's spin.", "As a magnet it has no easy axis, and so no magnetic hardness.", "The dipolar part is summed over the spin density of the run without spin–orbit coupling. It leaves out each atom's field on itself, taking an atom to be all the points that lie nearest to it.", "In its projected form, r²SCAN sees the spin density only along the direction that is being tested, so a tilt of the spins away from that direction has no exchange field.", "The finest k-mesh has 7,776 points. The directions' energies are summed on it by tetrahedra, which have no smearing but converge more slowly with the k-mesh. The density, the spin and orbital moments and the elements' shares have a Gaussian smearing of 0.1 eV. The PAW data and the cutoff, of 627 eV, are the defaults of the DFT code."]}, "run_times": {"this_property": ["r²SCAN single point (12 atoms, 288 k-points, spin-polarised): 34 s on 4 vCPUs (Intel Xeon).", "NumPy and SciPy, dipolar sum over the spin density: 6 s on 4 vCPUs (Intel Xeon).", "r²SCAN single point with force-theorem magnetic anisotropy, continued from the converged state, 2 runs (12 atoms, 288 k-points, spin-polarised): 5.4 min (2,304-point k-mesh for the non-self-consistent bands) and 10 min (7,776-point k-mesh for the non-self-consistent bands) on 4 vCPUs (Intel Xeon).", "Together these used 66 vCPU-minutes."]}}